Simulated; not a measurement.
{"formula": "Y2PdSn3", "space_group": "Cm", "property": "orbital make-up of the electronic states", "method": {"name": "r²SCAN, with Löwdin's projections of the states", "program": "our DFT code", "known_error": "In our tests on 61 crystals, our DFT code and VASP agreed within 0.05 eV on a centre and 1 point on a share nine times in ten, but another choice of orbitals often changes a share by 10 to 60% of itself, and typically moves a centre by 0.1 eV, or by 0.3 for an early metal's d and 0.7 for a metal's p."}, "notes": ["Our DFT code projects the states on free atoms' orbitals, made orthogonal by Löwdin's method, and our own script averages over energy, so counts and shares are approximate.", "A shell's centre is the mean energy of the middle 80% of its filled states, over all its element's atoms, and its marks are the means around their 10% and 90% points. Its count includes its share of the bonds, so a formally empty shell has one too.", "Energies are from the Fermi level, and states are counted down to −12 eV, or −17 for Y 4d, Sn 5s and Sn 5p. A shell may have gaps between its marks, so its centre is a mean and needn't be a level. Weight in a distant band can pull a mark far out, and the centre too.", "Densities of states are of both spins, and are converged to about 5%, except beside narrow peaks and in dips. Those at the Fermi level are averaged over about 0.1 eV, so beside a steep edge they take in its tail.", "The rest of the states lies in shells that aren't named, such as most elements' outer s, or in no orbital, as between the atoms. Most metals' empty p shells aren't projected on, so their neighbours' counts and shares take in part of that weight.", "The d shell of Y is wide enough to take in part of the neighbours' states, so its weight in the filled states and at the Fermi level can be too high.", "These states are calculated without spin–orbit coupling, which would split Sn 5p."], "values": {"filled_shells": {"Y 4d": {"electrons_per_atom": 2.1, "centre_eV": -2.06, "lower_mark_eV": -6.7, "upper_mark_eV": -0.3}, "Pd 4d": {"electrons_per_atom": 9.3, "centre_eV": -3.41, "lower_mark_eV": -4.4, "upper_mark_eV": -2.0}, "Sn 5s": {"electrons_per_atom": 1.4, "centre_eV": -7.68, "lower_mark_eV": -9.8, "upper_mark_eV": -3.0}, "Sn 5p": {"electrons_per_atom": 2.8, "centre_eV": -2.91, "lower_mark_eV": -6.3, "upper_mark_eV": -0.7}}, "states_at_the_fermi_level_per_eV_per_atom": 0.59, "mean_states_per_eV_per_atom_in_ranges_from_the_fermi_level": {"−1.5 to 0 eV": 0.56, "−0.3 to 0 eV": 0.53, "0 to 0.3 eV": 0.57, "0 to 1.5 eV": 0.45}, "shares_at_the_fermi_level_percent": {"Y 4d": 53, "Sn 5p": 30, "Pd 4d": 7, "Sn 5s": 4, "the rest": 6}, "states_at_the_fermi_level_per_eV_per_atom_of_its_element": {"Y 4d": 0.92, "Pd 4d": 0.23, "Sn 5s": 0.052, "Sn 5p": 0.36}}, "structure": {"cell": {"a": 11.289, "b": 4.576, "c": 7.243, "beta": 129.08}, "sites": [["Y", "2a", 0, 0, 0], ["Y", "2a", 0.1252, 0, 0.6137], ["Pd", "2a", 0.3903, 0, 0.5681], ["Sn", "2a", 0.4075, 0, 0.2077], ["Sn", "2a", 0.6807, 0, 0.951], ["Sn", "2a", 0.7427, 0, 0.4311]], "relaxed_in": "r²SCAN", "starting_structure": "a calculated one from the Alexandria database"}, "ground_state": {"method": "r²SCAN", "program": "our DFT code", "energy_above_hull_meV_per_atom": 85, "magnetic_order": "none"}, "notes_on_the_results": {"notes": ["Within 1.5 eV of the Fermi level the density of states, per eV and atom and averaged over about 0.1 eV, is highest (0.72) at −0.90 eV. Within 1.5 eV of the Fermi level it is lowest (0.28) at +0.85 eV."]}, "run_times": {"this_property": ["Our DFT code, r²SCAN single point with density of states (6 atoms, 9×9×9 k-mesh, 17×17×17 k-mesh for the density of states): 76 s on 16 vCPUs (AMD EPYC)."]}}